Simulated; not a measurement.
{"formula": "CaIrZn2", "space_group": "Cmcm", "property": "optical response and colour of a metal", "method": {"name": "r²SCAN", "program": "dft", "known_error": "In our tests on 21 metals, its reflectance near 633 nm missed the measured one by 4 percentage points in the median, but by 19 to 28 in copper, TiN and AuAl₂, and in an earlier test by 38 in VN."}, "notes": ["The spectrum is that of independent particles, without local fields or spin–orbit coupling. The free electrons' damping isn't calculated, but taken as 0.1 eV. The transitions between bands are smeared by 0.1 eV, and their lifetimes, which would smooth peaks and dips, are left out.", "A reflectance is a flat surface's at normal incidence, and the colour is that of its mirror reflection in daylight. They and ε are means over polarisations. The film is free-standing and has that mean ε, and the sunlight is AM1.5G. The sphere is far smaller than the wavelength, and a value for a range is a mean over photon energy.", "The lowest plasmon is taken as the first energy at which ε₁ rises through zero with an ε₂ under 2, or under 5 if that zero is sharp. The strongest peak of energy loss can lie far higher. Over 8 eV ε₁ often grazes zero, so the plasmon can be many eV wide, and another zero could have counted. Its energy hasn't been tested against measurement."], "caution": "The crystal's structure or ground state is in some doubt; see the notes after the results.", "structure": {"cell": {"a": 4.176, "b": 10.26, "c": 7.055}, "sites": [["Ca", "4c", 0, 0.066, 0.25], ["Ir", "4c", 0, 0.7827, 0.25], ["Zn", "8f", 0, 0.345, 0.0602]], "relaxed_in": "r²SCAN", "starting_structure": "a calculated one from the Open Quantum Materials Database"}, "values": {"unscreened_plasma_energy_of_free_electrons_eV": 4.18, "least_unscreened_plasma_energy_over_polarisations_eV": 3.13, "polarisation_of_plasmon_and_onset": "along c", "lowest_plasmon_eV": 10.01, "interband_onset_eV": null, "reflectance_percent": {"450 nm": 60, "550 nm": 63, "633 nm": 61, "650 nm": 60}, "permittivity_at_633_nm": {"ε1": -9.3, "ε2": 26}, "interband_ε2": {"0.5 eV": 52, "0.75 eV": 39, "1 eV": 33, "1.25 eV": 26, "1.5 eV": 23, "2 eV": 25, "3 eV": 8.6, "5 eV": 3.7}, "plasmonic_quality_−ε1/ε2_at_633_nm": 0.35, "colour_CIELAB": {"L*": 83, "a*": -1, "b*": 2, "C*": 2}, "sunlight_absorbed_by_an_opaque_piece_percent": 38, "daylight_through_a_10_nm_film_percent": 23, "width_of_hyperbolic_range_eV": 0.0, "absorption_of_a_small_sphere_in_water_um2_per_um3": {"400 to 700 nm": 16, "700 to 1350 nm": 5.8}, "mean_interband_ε2_from_800_to_2500_nm": 33}, "ground_state": {"method": "r²SCAN", "program": "dft", "energy_above_hull_meV_per_atom": 66, "magnetic_order": "none"}, "notes_on_the_results": {"notes": ["The free electrons' plasma energy is 4.18 eV (4.4 along a, 3.1 along b and 4.8 along c). The plasmon is given for light polarised along c, where the crystal conducts best. That polarisation's ε₁ first rises through zero at 1.48 eV, but with an ε₂ of 25 that is too damped to count as a plasmon. The lowest zero that is sharp, or has little loss, is the plasmon at 10.01 eV. By axis, the lowest plasmons are: none under 8 eV (a zero at 0.73 eV is too damped) along a, 6.90 eV (a zero at 1.62 eV is too damped) along b and none under 8 eV (a zero at 1.48 eV is too damped) along c.", "Up to 8 eV, the mean ε₂ of the transitions between bands has a local peak of 30 at 1.8 eV. For light polarised along c, the ε₂ of the transitions between bands is already over 1 at 0.3 eV, the lowest energy that is looked at, so no onset is given. A clear window, in which it stays under 1 just above the plasmon, is looked for only where the plasmon lies under 5 eV.", "At 633 nm, by axis, ε is −19 + 39i along a, 2.7 + 12i along b and −12 + 28i along c. Depending on the polarisation, it reflects 73% along a, 41% along b and 68% along c, a contrast of 31 points by the unrounded values.", "Between 0.5 and 5 eV, a small sphere of it in water absorbs with its most prominent peak at 4.44 eV, where its cross-section for each volume is 118 μm² per μm³ and ε is −2.6 + 2.8i for the polarisation that absorbs most. The sphere's plasmon needs ε₁ near −3.5 and a small ε₂.", "From 1.67 eV to 4.08 eV, ε₁ is negative for one polarisation and positive for another, and that is the widest of several such stretches. But to count as hyperbolic it has to be larger in size than ε₂ in both, and no such range is 0.05 eV wide. Within that stretch it comes nearest at 2.60 eV, where ε is −12 + 10i along a, 2.7 + 10i along b and −13 + 14i along c.", "The remaining notes are on the crystal's structure and ground state.", "The crystal lies 66 meV per atom above another structure of this formula, one built by analogy with a form of CaIrGa₂, in space group Pnma."]}, "run_times": {"this_property": ["r²SCAN single point with independent-particle optics (8 atoms, 480 k-points, 65 empty bands, k·p interpolation between the k-points): 31 min on 4 vCPUs (AMD EPYC)."]}}